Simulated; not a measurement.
{"formula": "Cr2UTcO8", "space_group": "Cmmm", "property": "Bader charges", "method": {"name": "r²SCAN+U (U = 1 eV on Cr and 1 eV on uranium), with Bader's analysis of the density", "program": "our DFT code", "known_error": "In our tests on over 100 crystals, our DFT code's and VASP's mean charges of an element differed by 0.01 e in the median, and by about 0.3 e at most, in perchlorates, where our DFT code's match a calculation with all the electrons."}, "notes": ["Sites are numbered by element in the order of the structure's list, and are given only where an element's atoms differ by 0.05 e or more.", "A Bader charge is not an oxidation state: in a salt it's usually smaller, and in an alloy it also counts how the atoms share the space.", "Our own script averages the atoms' charges, and gives any maximum of the density on a bond between two like atoms of a non-metal or metalloid to those atoms.", "The values leave out spin–orbit coupling.", "The remaining notes are on the crystal's structure and ground state.", "r²SCAN+U can choose the wrong magnetic order, or give one to a crystal that really has none."], "caution": "The crystal's structure or ground state is in some doubt; see the notes after the results.", "structure": {"cell": {"a": 6.515, "b": 6.729, "c": 6.127}, "sites": [["Cr", "4k", 0, 0, 0.2605], ["U", "2b", 0.5, 0, 0], ["Tc", "2c", 0.5, 0, 0.5], ["O", "4g", 0.1876, 0, 0], ["O", "4h", 0.2037, 0, 0.5], ["O", "8n", 0, 0.2916, 0.261]], "relaxed_in": "r²SCAN+U (U = 1 eV on Cr and 1 eV on uranium)", "starting_structure": "a calculated one from the Alexandria database"}, "values": {"mean_charges_e": {"Cr": 1.92, "U": 2.97, "Tc": 2.11, "O": -1.12}, "charges_of_unlike_sites_e": {"O1": -1.16, "O2": -1.09, "O3": -1.11}, "mean_basin_volumes_Å3": {"Cr": 7.7, "U": 14.1, "Tc": 10.4, "O": 11.8}}, "ground_state": {"method": "r²SCAN+U", "program": "our DFT code", "energy_above_hull_meV_per_atom": 68, "magnetic_order": "antiferromagnetic"}, "notes_on_the_results": {"notes": ["The remaining notes are on the crystal's structure and ground state.", "The crystal has moments on Tc, which has no U, and in our tests on such compounds so narrow a gap in r²SCAN+U was typically a seventh of HSE06's."]}, "run_times": {"this_property": ["Our DFT code, r²SCAN+U single point with Bader charges (24 atoms, 150 k-points, spin-polarised): 39 s on 16 vCPUs (Intel Xeon)."]}}